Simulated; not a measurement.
{"formula": "Cs2K5O2Br3", "space_group": "I4/mmm", "property": "electric field gradients and quadrupole couplings", "method": {"name": "r²SCAN+rVV10", "program": "dft", "known_error": "In our tests on 74 crystals, 83 quadrupole couplings of various elements lay typically 10% from the measured ones, and within 25% four times in five, though small ones can be far off."}, "notes": ["The gradients are for atoms at rest. Vzz is the tensor's principal value of largest size. A coupling is the size of eQVzz/h, for the isotope's tabulated quadrupole moment Q (Stone, IAEA, INDC(NDS)-0833, 2021). A site's number counts its element's sites in the structure's order.", "The remaining notes are on the crystal's structure and ground state.", "The gap in r²SCAN+rVV10 is typically 20 to 30% too narrow, by our tests."], "values": {"sites": {"Cs": {"Vzz_1e21_V_per_m2": -11.9, "asymmetry": 0.0, "isotope": "133Cs", "quadrupole_coupling_size_MHz": 0.986, "highest_NQR_line_MHz": 0.211}, "K1": {"Vzz_1e21_V_per_m2": -9.55, "asymmetry": 0.0, "isotope": "39K", "quadrupole_coupling_size_MHz": 13.9, "highest_NQR_line_MHz": 6.96}, "K2": {"Vzz_1e21_V_per_m2": -8.73, "asymmetry": 0.12, "isotope": "39K", "quadrupole_coupling_size_MHz": 12.7, "highest_NQR_line_MHz": 6.38}, "O": {"Vzz_1e21_V_per_m2": -0.46, "asymmetry": 0.0, "isotope": "17O", "quadrupole_coupling_size_MHz": 0.288, "highest_NQR_line_MHz": 0.086}, "Br1": {"Vzz_1e21_V_per_m2": -1.89, "asymmetry": 0.0, "Vzz_axis": "along c", "isotope": "79Br", "quadrupole_coupling_size_MHz": 14.1, "highest_NQR_line_MHz": 7.06}, "Br2": {"Vzz_1e21_V_per_m2": -0.45, "asymmetry": 0.0, "Vzz_axis": "along c (towards a neighbouring Cs)", "isotope": "79Br", "quadrupole_coupling_size_MHz": 3.33, "highest_NQR_line_MHz": 1.66}}}, "structure": {"cell": {"a": 5.203, "c": 27.815}, "sites": [["Cs", "4e", 0, 0, 0.191], ["K", "2a", 0, 0, 0], ["K", "8g", 0, 0.5, 0.0909], ["O", "4e", 0, 0, 0.0933], ["Br", "2b", 0, 0, 0.5], ["Br", "4e", 0, 0, 0.3284]], "relaxed_in": "r²SCAN+rVV10", "starting_structure": "a calculated one from the Alexandria database"}, "ground_state": {"method": "r²SCAN+rVV10", "program": "dft", "energy_above_hull_meV_per_atom": 0, "magnetic_order": "none"}, "notes_on_the_results": {"notes": ["By Löwdin's projections, Br1's p orbital along the axis of Vzz holds 1.92 electrons, and the two across it 1.91 each on average; Br2's p orbital along the axis of Vzz holds 1.87 electrons, and the two across it 1.84 each on average. These counts move charge from anions to cations, so they compare only between sites with like neighbours, and to about 0.03 electron. In our tests an imbalance of under 0.2 electron followed the gradient poorly."]}, "run_times": {"this_property": ["r²SCAN+rVV10 single point with electric field gradients (12 atoms, 100 k-points): 18 s on 4 vCPUs (Intel Xeon).", "r²SCAN+rVV10 single point (12 atoms, 100 k-points): 23 s on 4 vCPUs (Intel Xeon).", "Together these used 2.7 vCPU-minutes."]}}